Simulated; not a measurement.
{"material": "amorphous BaO on monolayer WS₂", "family": "amorphous insulators on monolayer channels", "design": {"channel": "WS2", "host": "Ba", "guest": null, "share": 0.4, "nitrogen": 0}, "what": "one periodic stack of amorphous BaO and monolayer WS₂, with two interfaces", "formula": "Ba49W12H8O53S24", "method": "A stack is periodic, with one perfect trigonal prismatic sheet of 12 formula units between the two faces of a film of the insulator. The film was melted and quenched alone by the learned potential PET-MAD, with every mass set to 25 u, and four hydrogens on each face, which extra anions balance (two H₂O in an oxide). Restraints kept it within 21 Å, the anions apart, and each hydrogen on an anion near its face. That potential, with D3's dispersion, laid the sheet on the film and set the stack's height. Then r²SCAN+rVV10 relaxed its atoms for up to about eight steps at Γ, and r²SCAN at one other k-point lined up the sheet and the film's middle by the potentials at their atoms. The insulator's edges are medians over 6 cells of the glass alone, which PET-MAD quenched and r²SCAN relaxed. They are from PBE0 with 1/ε∞ of exact exchange, in one snapshot of PET-MAD's zero-point and 300 K vibrations. The sheet is cut from the 2H crystal, as r²SCAN+rVV10 relaxes that. Its edges are the free sheet's in HSE06, each moved as spin–orbit coupling moves r²SCAN's. The code is our DFT code, but for the crystal, the spin–orbit shifts and the glass's ε∞, which are VASP's.", "check_against_measurements": {"summary": "This method failed its check, against 20 barriers for holes by photoemission on MoS₂ and WS₂ of one or more layers. A change of insulator was 1.31 eV off (root mean square), where 0.5 was allowed and predicting no change gives 1.28. The values were 1.0 eV off, and the worst, one each of TiO₂ and ZnO, 2.5 eV. Three changes of channel on silica were 0.95 eV off, against 0.57. Six conduction edges by internal photoemission were from 0.4 eV too low to 1.4 eV too high. These figures are from before hydrogen was tethered to the anions in the melt. The channel's gap, which the barrier for electrons subtracts, is unchecked, as are the density, the permittivity and the bonds.", "properties": {}}, "caveats": ["The barriers rest on the dipoles of the film's faces, which the potential and the assumed amount of hydrogen set, and the standard errors leave that out. The potential feels no long-range field, and nothing keeps a film unpolarised. So a stack's barriers are for the film's middle, between faces whose own can differ by 2 eV. An insulator that is grown on a sheet may meet it quite differently, and its screening of the sheet's gap isn't included.", "A stack has a gap if r²SCAN gives it over 0.3 eV at its one k-point. The others are averaged in, and the mean is unsound if they are the majority.", "By our own rule, a cell is partly crystallised if its cations' strongest Bragg peak is over half a perfect crystal's. Glassy ones have 0.15 to 0.4 of it, and some lie between.", "The hybrid's gaps of these glasses can miss those of real films by about 2 eV either way. Silica's is 9.9 eV against a measured 8.9 (Afanas'ev and Stesmans, 2000).", "The quick quench leaves defects in some films, such as molecules of water, or silicon with under four anions."], "this_stack": {"electron_barrier_ev": null, "hole_barrier_ev": null, "r2scan_gap_at_one_k_point_ev": 0.103}, "mean_of_all_stacks": {"electron_barrier_ev": null, "hole_barrier_ev": null, "percent_with_a_gap": 14.286}, "partly_crystallised": false, "strongest_bragg_peak_of_the_cations": 0.493, "closest_pair_across_without_hydrogen": {"atoms": "S–O", "angstrom": 3.03}, "hydrogens_on_no_anion": 0, "quench_ps": 15.9, "structure_from_learned_potential": {"lattice_angstrom": [[10.97, 0.0, 0.0], [-5.485, 9.5, 0.0], [0.0, 0.0, 28.73]], "sites_fractional": [["W", 0.1774, 0.6669, 0.0477], ["S", 0.8427, 0.334, 0.9935], ["S", 0.845, 0.3336, 0.1026], ["W", 0.3443, 0.0005, 0.0477], ["S", 0.0099, 0.6666, 0.994], ["S", 0.011, 0.6675, 0.1025], ["W", 0.1779, 0.1675, 0.0469], ["S", 0.8439, 0.8346, 0.9943], ["S", 0.8444, 0.835, 0.1029], ["W", 0.3438, 0.5006, 0.0476], ["S", 0.0096, 0.1664, 0.993], ["S", 0.0128, 0.1694, 0.1012], ["W", 0.511, 0.834, 0.0484], ["S", 0.1778, 0.5011, 0.9929], ["S", 0.1765, 0.5002, 0.1016], ["W", 0.5099, 0.3332, 0.0484], ["S", 0.1776, 0.9997, 0.9929], ["S", 0.1775, 0.0008, 0.101], ["W", 0.6779, 0.668, 0.0485], ["S", 0.3453, 0.3348, 0.9933], ["S", 0.3426, 0.3335, 0.102], ["W", 0.8445, 0.0008, 0.0483], ["S", 0.5116, 0.6681, 0.9939], ["S", 0.5103, 0.6673, 0.1023], ["W", 0.6779, 0.1681, 0.0484], ["S", 0.3447, 0.8333, 0.9938], ["S", 0.3442, 0.8346, 0.1019], ["W", 0.844, 0.4996, 0.0485], ["S", 0.5106, 0.1671, 0.994], ["S", 0.5101, 0.1668, 0.1027], ["W", 0.0102, 0.8341, 0.048], ["S", 0.6768, 0.4995, 0.9946], ["S", 0.6772, 0.5005, 0.1027], ["W", 0.0102, 0.3345, 0.0472], ["S", 0.6771, 0.0007, 0.9946], ["S", 0.6782, 0.0014, 0.1028], ["O", 0.5602, 0.5522, 0.2966], ["O", 0.8956, 0.2291, 0.4051], ["Ba", 0.6464, 0.164, 0.5372], ["Ba", 0.0316, 0.3022, 0.2652], ["Ba", 0.1896, 0.9578, 0.6936], ["O", 0.2118, 0.1121, 0.7577], ["Ba", 0.7373, 0.8895, 0.2657], ["Ba", 0.665, 0.5132, 0.5045], ["O", 0.0431, 0.0686, 0.2891], ["O", 0.2229, 0.3919, 0.3509], ["Ba", 0.7569, 0.9339, 0.8867], ["Ba", 0.5281, 0.3605, 0.6247], ["Ba", 0.8309, 0.2891, 0.7811], ["Ba", 0.3368, 0.4836, 0.4383], ["Ba", 0.5272, 0.5437, 0.836], ["O", 0.0238, 0.5432, 0.7153], ["Ba", 0.5554, 0.9928, 0.671], ["Ba", 0.8587, 0.3599, 0.661], ["O", 0.4776, 0.8233, 0.246], ["O", 0.8046, 0.7434, 0.558], ["O", 0.2039, 0.5367, 0.5173], ["Ba", 0.0155, 0.5998, 0.543], ["O", 0.4564, 0.2637, 0.5384], ["O", 0.3967, 0.7729, 0.7167], ["O", 0.1594, 0.2308, 0.4736], ["Ba", 0.9052, 0.0056, 0.7685], ["O", 0.5811, 0.2152, 0.3198], ["O", 0.2304, 0.0018, 0.3731], ["Ba", 0.9775, 0.3007, 0.487], ["Ba", 0.061, 0.4972, 0.368], ["O", 0.5506, 0.7033, 0.4764], ["O", 0.9022, 0.8631, 0.6975], ["O", 0.8064, 0.1257, 0.7037], ["O", 0.8348, 0.0796, 0.5402], ["O", 0.1267, 0.7602, 0.8119], ["Ba", 0.7091, 0.3167, 0.4005], ["Ba", 0.4817, 0.8931, 0.8037], ["O", 0.8732, 0.5052, 0.4658], ["O", 0.4946, 0.9649, 0.8904], ["Ba", 0.9697, 0.9536, 0.5094], ["O", 0.8226, 0.7092, 0.2311], ["O", 0.7032, 0.6751, 0.9023], ["O", 0.1673, 0.8705, 0.5019], ["O", 0.2989, 0.5588, 0.8624], ["Ba", 0.2321, 0.7047, 0.2123], ["O", 0.5564, 0.1397, 0.8006], ["Ba", 0.1924, 0.3057, 0.7138], ["Ba", 0.3947, 0.6483, 0.3152], ["Ba", 0.24, 0.0225, 0.8354], ["O", 0.5196, 0.4028, 0.4214], ["O", 0.7945, 0.2754, 0.2284], ["Ba", 0.9414, 0.6947, 0.8769], ["Ba", 0.5045, 0.2914, 0.7495], ["Ba", 0.2362, 0.6291, 0.6475], ["Ba", 0.3545, 0.7916, 0.4822], ["O", 0.3949, 0.2791, 0.8766], ["Ba", 0.7031, 0.9498, 0.4282], ["O", 0.0846, 0.5636, 0.2816], ["Ba", 0.1721, 0.1069, 0.2078], ["Ba", 0.2831, 0.9975, 0.579], ["Ba", 0.7828, 0.4717, 0.2751], ["Ba", 0.2015, 0.5883, 0.7788], ["O", 0.5401, 0.066, 0.4473], ["O", 0.0752, 0.3578, 0.6288], ["Ba", 0.4382, 0.9672, 0.3594], ["Ba", 0.388, 0.2844, 0.319], ["O", 0.6993, 0.4901, 0.6957], ["Ba", 0.2505, 0.3648, 0.5687], ["Ba", 0.514, 0.094, 0.2349], ["O", 0.2483, 0.4417, 0.2108], ["Ba", 0.0671, 0.8464, 0.3017], ["O", 0.1197, 0.7599, 0.6183], ["Ba", 0.8659, 0.6851, 0.6336], ["Ba", 0.5794, 0.6791, 0.7087], ["O", 0.4156, 0.4792, 0.7526], ["O", 0.1708, 0.1221, 0.6255], ["Ba", 0.0445, 0.7617, 0.4223], ["Ba", 0.0987, 0.2697, 0.867], ["O", 0.2354, 0.9281, 0.2373], ["O", 0.4283, 0.2742, 0.2299], ["Ba", 0.6844, 0.6464, 0.3787], ["Ba", 0.5208, 0.5176, 0.2094], ["Ba", 0.9286, 0.0773, 0.6285], ["Ba", 0.6424, 0.2442, 0.8815], ["O", 0.7723, 0.4138, 0.5828], ["O", 0.0687, 0.311, 0.7853], ["O", 0.8389, 0.1875, 0.8597], ["O", 0.6281, 0.8511, 0.3497], ["O", 0.2784, 0.7093, 0.3993], ["O", 0.4934, 0.9441, 0.5822], ["O", 0.8715, 0.5908, 0.3524], ["Ba", 0.5892, 0.7711, 0.5611], ["Ba", 0.3453, 0.1513, 0.4576], ["O", 0.7681, 0.4893, 0.8244], ["Ba", 0.0527, 0.123, 0.378], ["O", 0.9945, 0.9712, 0.8567], ["O", 0.4554, 0.5646, 0.6216], ["O", 0.6626, 0.8139, 0.8017], ["O", 0.9068, 0.0869, 0.2042], ["O", 0.8989, 0.879, 0.4256], ["Ba", 0.896, 0.6515, 0.7551], ["O", 0.4536, 0.1427, 0.6748], ["H", 0.8167, 0.2297, 0.2038], ["H", 0.8715, 0.0805, 0.1732], ["H", 0.2204, 0.4288, 0.1786], ["H", 0.8764, 0.7442, 0.2029], ["H", 0.3881, 0.2941, 0.9093], ["H", 0.447, 0.9163, 0.9183], ["H", 0.3095, 0.6091, 0.8908], ["H", 0.6712, 0.6338, 0.9324]]}, "structure_after_r2scan": {"lattice_angstrom": [[10.97, 0.0, 0.0], [-5.485, 9.5, 0.0], [0.0, 0.0, 28.73]], "sites_fractional": [["W", 0.194, 0.6773, 0.0487], ["S", 0.8601, 0.3438, 0.994], ["S", 0.8617, 0.3432, 0.1039], ["W", 0.3608, 0.0101, 0.0485], ["S", 0.0263, 0.6762, 0.9945], ["S", 0.0276, 0.6776, 0.1036], ["W", 0.1938, 0.1764, 0.0482], ["S", 0.86, 0.8436, 0.9945], ["S", 0.8612, 0.8443, 0.1041], ["W", 0.361, 0.511, 0.0488], ["S", 0.0265, 0.1762, 0.9936], ["S", 0.0286, 0.1778, 0.103], ["W", 0.527, 0.8431, 0.049], ["S", 0.1943, 0.5106, 0.9939], ["S", 0.1934, 0.5104, 0.1029], ["W", 0.5266, 0.3427, 0.0496], ["S", 0.1937, 0.0094, 0.9935], ["S", 0.1944, 0.0097, 0.1026], ["W", 0.694, 0.6775, 0.0493], ["S", 0.3615, 0.3444, 0.9944], ["S", 0.3593, 0.3428, 0.1035], ["W", 0.8612, 0.0104, 0.0492], ["S", 0.5278, 0.6774, 0.9944], ["S", 0.527, 0.6774, 0.1038], ["W", 0.6944, 0.178, 0.0492], ["S", 0.3606, 0.843, 0.9942], ["S", 0.361, 0.8443, 0.1034], ["W", 0.8605, 0.5091, 0.0495], ["S", 0.5273, 0.1773, 0.9945], ["S", 0.5267, 0.176, 0.104], ["W", 0.0268, 0.844, 0.0488], ["S", 0.6936, 0.509, 0.9955], ["S", 0.6936, 0.5099, 0.1042], ["W", 0.0268, 0.3434, 0.0483], ["S", 0.6938, 0.0109, 0.9949], ["S", 0.6935, 0.0103, 0.1036], ["O", 0.5511, 0.5373, 0.2974], ["O", 0.8797, 0.2173, 0.405], ["Ba", 0.6375, 0.1621, 0.5365], ["Ba", 0.0123, 0.2922, 0.2699], ["Ba", 0.1916, 0.9619, 0.6923], ["O", 0.2101, 0.1178, 0.756], ["Ba", 0.7235, 0.8713, 0.2664], ["Ba", 0.6531, 0.5084, 0.5029], ["O", 0.0511, 0.067, 0.2885], ["O", 0.2049, 0.38, 0.3508], ["Ba", 0.7638, 0.9421, 0.8854], ["Ba", 0.5243, 0.359, 0.6235], ["Ba", 0.8394, 0.2973, 0.7793], ["Ba", 0.3233, 0.4788, 0.4387], ["Ba", 0.5387, 0.5545, 0.8347], ["O", 0.0261, 0.5411, 0.7174], ["Ba", 0.5558, 0.9919, 0.666], ["Ba", 0.8575, 0.3615, 0.6602], ["O", 0.4669, 0.7519, 0.2356], ["O", 0.799, 0.7316, 0.5549], ["O", 0.1864, 0.5254, 0.5154], ["Ba", 0.0016, 0.5953, 0.5418], ["O", 0.4495, 0.2613, 0.5378], ["O", 0.4031, 0.7829, 0.7172], ["O", 0.1448, 0.2208, 0.4719], ["Ba", 0.9146, 0.013, 0.767], ["O", 0.567, 0.2027, 0.3175], ["O", 0.2149, 0.9905, 0.373], ["Ba", 0.965, 0.2919, 0.4873], ["Ba", 0.0452, 0.4891, 0.3707], ["O", 0.538, 0.6961, 0.4781], ["O", 0.9004, 0.8643, 0.6969], ["O", 0.8015, 0.1263, 0.7056], ["O", 0.8232, 0.0701, 0.5452], ["O", 0.1304, 0.7698, 0.8111], ["Ba", 0.6944, 0.3052, 0.4007], ["Ba", 0.4988, 0.9074, 0.8], ["O", 0.8607, 0.4923, 0.4638], ["O", 0.513, 0.97, 0.8917], ["Ba", 0.96, 0.9509, 0.5094], ["O", 0.8104, 0.7002, 0.2295], ["O", 0.708, 0.6867, 0.9073], ["O", 0.1558, 0.8698, 0.5009], ["O", 0.306, 0.5625, 0.864], ["Ba", 0.2219, 0.6843, 0.2111], ["O", 0.5566, 0.1521, 0.8028], ["Ba", 0.2012, 0.3175, 0.711], ["Ba", 0.3741, 0.6314, 0.3174], ["Ba", 0.251, 0.0335, 0.8317], ["O", 0.5052, 0.3934, 0.4187], ["O", 0.7931, 0.292, 0.2232], ["Ba", 0.9496, 0.7103, 0.875], ["Ba", 0.5072, 0.2973, 0.7476], ["Ba", 0.2324, 0.6322, 0.6486], ["Ba", 0.3432, 0.7853, 0.4862], ["O", 0.4004, 0.286, 0.8773], ["Ba", 0.6876, 0.9389, 0.4276], ["O", 0.1085, 0.5712, 0.2845], ["Ba", 0.1583, 0.0978, 0.21], ["Ba", 0.273, 0.9959, 0.5778], ["Ba", 0.7513, 0.46, 0.2756], ["Ba", 0.2106, 0.5982, 0.7792], ["O", 0.5266, 0.0586, 0.4467], ["O", 0.0765, 0.3602, 0.6308], ["Ba", 0.4228, 0.955, 0.3628], ["Ba", 0.3678, 0.2687, 0.3211], ["O", 0.7018, 0.4912, 0.695], ["Ba", 0.2465, 0.3679, 0.5691], ["Ba", 0.5079, 0.0987, 0.2349], ["O", 0.2126, 0.3984, 0.2087], ["Ba", 0.0617, 0.8309, 0.3004], ["O", 0.1112, 0.7577, 0.618], ["Ba", 0.859, 0.6843, 0.6326], ["Ba", 0.5831, 0.6834, 0.7063], ["O", 0.4234, 0.488, 0.7534], ["O", 0.1751, 0.1297, 0.6274], ["Ba", 0.0333, 0.7569, 0.4226], ["Ba", 0.1102, 0.2773, 0.8638], ["O", 0.2378, 0.9169, 0.2354], ["O", 0.4176, 0.2655, 0.2297], ["Ba", 0.6739, 0.6374, 0.3785], ["Ba", 0.4963, 0.5193, 0.2126], ["Ba", 0.93, 0.0801, 0.6311], ["Ba", 0.6482, 0.2552, 0.8795], ["O", 0.7649, 0.4092, 0.5825], ["O", 0.0747, 0.3184, 0.784], ["O", 0.8457, 0.1967, 0.8603], ["O", 0.6128, 0.8413, 0.348], ["O", 0.266, 0.6985, 0.4011], ["O", 0.4754, 0.9352, 0.5775], ["O", 0.8657, 0.5889, 0.35], ["Ba", 0.5909, 0.7748, 0.5618], ["Ba", 0.3337, 0.146, 0.458], ["O", 0.7711, 0.5025, 0.8262], ["Ba", 0.0398, 0.1125, 0.3792], ["O", 0.0045, 0.9792, 0.8587], ["O", 0.4526, 0.5678, 0.6234], ["O", 0.6736, 0.8221, 0.8039], ["O", 0.8884, 0.08, 0.2062], ["O", 0.8832, 0.8711, 0.4259], ["Ba", 0.8989, 0.655, 0.7535], ["O", 0.4579, 0.1431, 0.6736], ["H", 0.8172, 0.2399, 0.2016], ["H", 0.8388, 0.0659, 0.1773], ["H", 0.1686, 0.379, 0.1785], ["H", 0.8628, 0.7331, 0.2009], ["H", 0.3911, 0.3052, 0.9095], ["H", 0.4444, 0.9041, 0.9132], ["H", 0.3171, 0.6195, 0.8908], ["H", 0.6645, 0.6047, 0.9268]]}, "definitions": "The barrier for holes is the channel's valence edge less the insulator's, and that for electrons is the insulator's conduction edge less the channel's. By our own rule, the glass's valence edge passes over one filled level for every 20 anions, which in oxides usually puts it 0.2 to 0.7 eV under the highest, and with nitrogen can put it further. Its conduction edge passes over up to as many empty levels that are spread over fewer than ten atoms.", "notes_on_the_results": {"why_null": "Most of this design's stacks have no gap, so charge can cross their interfaces and pin the line-up. The mean barriers are left null, as are those of each stack with no gap."}, "run_times": ["r²SCAN and HSE06 on the channel in our DFT code, 2 runs (3 to 12 atoms): 22 to 28 s each on 16 vCPUs (AMD EPYC, Intel Xeon).", "melt, quench and vibrations of the glass with PET-MAD, 6 runs (88 atoms): 935 to 1,506 s each on 4 vCPUs (AMD EPYC).", "r²SCAN relaxation of the glass in our DFT code, 6 runs (88 atoms): 201 to 2,735 s each on 16 vCPUs (AMD EPYC, Intel Xeon).", "levels of the glass in our DFT code, once with HSE06 and twice with dielectric-dependent PBE0, 6 runs (88 atoms): 299 to 526 s each on 16 vCPUs (AMD EPYC, Intel Xeon).", "melt and quench of the film with PET-MAD, 16 runs (110 atoms): 584 to 1,701 s each on 4 vCPUs (AMD EPYC, Intel Xeon).", "relaxation of the sheet on the film with PET-MAD and D3, 16 runs (146 atoms): 166 to 616 s each on 4 vCPUs (AMD EPYC).", "r²SCAN+rVV10 relaxation of the stack in our DFT code, 14 runs (146 atoms): 94 to 377 s each on 16 vCPUs (AMD EPYC, Intel Xeon).", "r²SCAN+rVV10 relaxation of the stack in our DFT code, with no result as it stopped with an error, 4 runs: 171 to 316 s each on 16 vCPUs (Intel Xeon)."]}